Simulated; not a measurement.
{"material": "Ga0.75Sc0.25N with Gd on 12.5% of the cation sites, stress-free", "series": ["Wurtzites with 6 Gd on cation sites, in a cell of 48 formula units, stress-free: the host changes", "Ga0.75Sc0.25N with 6 X on cation sites, in a cell of 48 formula units, stress-free: the element X changes", "Ga0.75Sc0.25N with n Gd on cation sites, in a cell of 48 formula units, stress-free: the number n changes"], "method": "Plane-wave PAW DFT in our DFT code, with static nuclei, in a neutral periodic cell of 48 formula units, Ga30Sc12Gd6N48. Structures were searched with the learned potential PET-MAD, which also proposed the steps, and relaxed on r²SCAN+rVV10's forces at the k-point (¼, ¼, ¼). Values in r²SCAN, PBEsol and LDA are each relaxed again in that functional, on its own lattice, and HSE06's are single points on the r²SCAN+rVV10 structures. Energies, gaps and charges are taken on four k-points that include Γ, after a search for lower electronic states, which also tries spin in the main method, and in the others if the gap is narrow. A gap is between the last filled and the first empty level there, a defect's included. The smooth cutoff is centred at 570 eV, or 510 eV in HSE06. The cell's size and c/a are free, and it keeps its hexagonal or cubic shape. The cations are in one fixed quasi-random arrangement. The 4f shell of Gd is held in the core. Coordinations are Hoppe's effective ones, with their weighted bond lengths. The layered structure is the wurtzite's own cell, relaxed with each column's mean buckling held at zero, so it needn't be a minimum. Rock salt and zinc blende have a quasi-random arrangement of their own. Two cells' levels are lined up by the mean electrostatic potential at their N atoms. There is no vibrational, surface or interface energy.", "known_errors": ["The checks against measurements give mean differences, for r²SCAN+rVV10 unless another method is named. Our marks were set beforehand. A value's is in brackets, and changes between compositions or stresses have to be within 50% of their size, with 80% going the right way.", "The lattice constant a, against AlScN and GaScN films: 0.8% off on 13 values (mark 1%); the changes are 31% off; 9 of 9 go the right way. This met our marks.", "The ratio c/a, against AlScN, AlBN, GaScN and ZnMgO films: 0.9% off on 20 values (mark 1.5%); the changes are 33% off; 12 of 12 go the right way. This met our marks.", "The HSE06 gap, against AlScN, AlBN, AlYN and ZnMgO films: 12% off on 13 values (mark 10%); the changes are 39% off; 7 of 8 go the right way. This missed our marks.", "The dopant's share past which rock salt is lower than wurtzite, against where it first appears in films: 33% off on 4 values (mark 25%). This missed our marks. It's 49% against 35 to 40% in AlScN, 37% against 58% in ZnMgO, and 19% against 30% in AlCrN.", "Other dopants weren't checked, nor the effects of vacancies or strain.", "VASP's r²SCAN+rVV10 differs by 1% on 7 energies (of 339 meV per formula unit on average).", "In undoped crystals, on 33 energies (of 350 meV per formula unit on average), the differences from the RPA are 3% for r²SCAN+rVV10, 5% for r²SCAN, 9% for PBEsol, 6% for LDA and 4% for HSE06.", "A doped cell's stress-free phases are searched twice, the second time harder. So a lower form may remain.", "Another quasi-random arrangement of the dopants changed 36 energies between phases by 5% on average, and 27 meV per formula unit at most."], "energy_over_the_wurtzite_phase_meV_per_formula_unit": {"layered hexagonal (held flat)": {"r²SCAN+rVV10": 200.5, "r²SCAN": 209.7, "PBEsol": 177.9, "LDA": 179.6, "HSE06": 207.7, "methods_agree_on_the_sign": "yes"}, "rock salt": {"r²SCAN+rVV10": 369.8, "r²SCAN": 415.6, "PBEsol": 339.0, "LDA": 333.4, "HSE06": 427.9, "methods_agree_on_the_sign": "yes"}, "zinc blende": {"r²SCAN+rVV10": 72.1, "r²SCAN": 71.1, "PBEsol": 65.8, "LDA": 66.9, "HSE06": 76.2, "methods_agree_on_the_sign": "yes"}}, "lowest_of_these": {"r²SCAN+rVV10": "wurtzite", "r²SCAN": "wurtzite", "PBEsol": "wurtzite", "LDA": "wurtzite", "HSE06": "wurtzite"}, "changes": {"from": "GaN with Sc on 25% of the cation sites, stress-free", "the layered hexagonal (held flat) phase's energy over the wurtzite phase's, in meV per formula unit": {"r²SCAN+rVV10": -67.7, "r²SCAN": -69.1, "PBEsol": -70.4, "LDA": -72.5, "HSE06": -68.4, "methods_agree_on_the_sign": "yes"}, "the rock salt phase's energy over the wurtzite phase's, in meV per formula unit": {"r²SCAN+rVV10": -102.6, "r²SCAN": -113.2, "PBEsol": -107.8, "LDA": -110.2, "HSE06": -108.9, "methods_agree_on_the_sign": "yes"}, "the zinc blende phase's energy over the wurtzite phase's, in meV per formula unit": {"r²SCAN+rVV10": 20.2, "r²SCAN": 19.5, "PBEsol": 19.0, "LDA": 19.8, "HSE06": 19.6, "methods_agree_on_the_sign": "yes"}, "the wurtzite phase's gap, in eV": {"r²SCAN+rVV10": -0.24, "r²SCAN": -0.23, "PBEsol": -0.22, "LDA": -0.28, "HSE06": -0.28, "methods_agree_on_the_sign": "yes"}, "the wurtzite phase's last filled and first empty levels, in eV": {"HSE06": [-0.08, -0.35]}}, "phases": {"wurtzite": {"search": "PET-MAD relaxed 51 starts, of which 51 kept this phase, and r²SCAN+rVV10 refined 2.", "r²SCAN+rVV10": {"a_A": 3.366, "c_A": 5.207, "c_over_a": 1.547, "mean_u": 0.392, "least_and_most_buckling_of_a_column_A": [0.37, 0.67], "volume_per_cation_site_A3": 25.55, "by_element": {"Ga": {"coordination": 3.9, "bond_A": 1.966, "bader_charge_e": 1.62}, "Gd": {"coordination": 4.1, "bond_A": 2.253, "bader_charge_e": 1.89}, "Sc": {"coordination": 4.0, "bond_A": 2.091, "bader_charge_e": 1.89}, "N": {"coordination": 3.7, "bond_A": 2.009, "bader_charge_e": -1.73}}}, "r²SCAN": {"a_A": 3.372, "c_A": 5.229}, "PBEsol": {"a_A": 3.365, "c_A": 5.204}, "LDA": {"a_A": 3.337, "c_A": 5.148}, "gap_eV": {"r²SCAN+rVV10": 2.59, "r²SCAN": 2.6, "PBEsol": 2.16, "LDA": 2.31, "HSE06": 3.38}}, "layered hexagonal (held flat)": {"r²SCAN+rVV10": {"a_A": 3.504, "c_A": 4.661, "c_over_a": 1.33, "mean_u": 0.5, "least_and_most_buckling_of_a_column_A": [0.0, 0.0], "volume_per_cation_site_A3": 24.78, "by_element": {"Ga": {"coordination": 3.7, "bond_A": 1.992, "bader_charge_e": 1.64}, "Gd": {"coordination": 4.7, "bond_A": 2.277, "bader_charge_e": 1.88}, "Sc": {"coordination": 4.6, "bond_A": 2.135, "bader_charge_e": 1.9}, "N": {"coordination": 3.9, "bond_A": 2.048, "bader_charge_e": -1.74}}}, "r²SCAN": {"a_A": 3.507, "c_A": 4.692}, "PBEsol": {"a_A": 3.507, "c_A": 4.641}, "LDA": {"a_A": 3.478, "c_A": 4.591}, "gap_eV": {"r²SCAN+rVV10": 1.73, "r²SCAN": 1.72, "PBEsol": 1.33, "LDA": 1.51, "HSE06": 2.45}, "last_filled_and_first_empty_levels'_shifts_from_the_wurtzite_phase_eV": {"HSE06": [0.84, -0.09]}}, "rock salt": {"search": "PET-MAD relaxed 59 starts, of which 59 kept this phase, and r²SCAN+rVV10 refined 5.", "r²SCAN+rVV10": {"a_A": 4.445, "volume_per_cation_site_A3": 21.95, "by_element": {"Ga": {"coordination": 4.8, "bond_A": 2.084, "bader_charge_e": 1.65}, "Sc": {"coordination": 5.7, "bond_A": 2.212, "bader_charge_e": 1.92}, "Gd": {"coordination": 5.7, "bond_A": 2.363, "bader_charge_e": 1.92}, "N": {"coordination": 4.9, "bond_A": 2.137, "bader_charge_e": -1.75}}}, "r²SCAN": {"a_A": 4.471}, "PBEsol": {"a_A": 4.443}, "LDA": {"a_A": 4.402}, "gap_eV": {"r²SCAN+rVV10": 1.88, "r²SCAN": 1.94, "PBEsol": 1.52, "LDA": 1.47, "HSE06": 2.63}, "last_filled_and_first_empty_levels'_shifts_from_the_wurtzite_phase_eV": {"HSE06": [0.62, -0.13]}}, "zinc blende": {"search": "PET-MAD relaxed 51 starts, of which 51 kept this phase, and r²SCAN+rVV10 refined 2.", "r²SCAN+rVV10": {"a_A": 4.683, "volume_per_cation_site_A3": 25.67, "by_element": {"Ga": {"coordination": 4.0, "bond_A": 1.971, "bader_charge_e": 1.61}, "Sc": {"coordination": 4.0, "bond_A": 2.08, "bader_charge_e": 1.87}, "Gd": {"coordination": 4.0, "bond_A": 2.245, "bader_charge_e": 1.86}, "N": {"coordination": 3.8, "bond_A": 2.012, "bader_charge_e": -1.71}}}, "r²SCAN": {"a_A": 4.694}, "PBEsol": {"a_A": 4.681}, "LDA": {"a_A": 4.638}, "gap_eV": {"r²SCAN+rVV10": 2.46, "r²SCAN": 2.46, "PBEsol": 2.02, "LDA": 2.18, "HSE06": 3.27}, "last_filled_and_first_empty_levels'_shifts_from_the_wurtzite_phase_eV": {"HSE06": [-0.05, -0.17]}}}, "r²SCAN+rVV10_structure_of_the_wurtzite_phase": {"cell_A": [[10.098, 0.0, 0.0], [0.0, 11.661, 0.0], [0.0, 0.0, 10.414]], "fractional_positions": {"Ga": "0.0024 0.0019 0.0027; 0.1652 0.2460 0.0143; 0.9928 0.1583 0.2486; 0.1683 0.4128 0.2486; 0.9910 0.0009 0.5021; 0.9992 0.1539 0.7567; 0.0004 0.4874 0.0111; 0.1604 0.9225 0.2563; 0.0059 0.5117 0.5022; 0.1599 0.7571 0.5127; 0.9931 0.6736 0.7627; 0.1621 0.9203 0.7488; 0.3433 0.1657 0.2584; 0.5046 0.4076 0.2615; 0.5115 0.2425 0.5055; 0.3350 0.4986 0.0169; 0.4967 0.7589 0.9994; 0.5082 0.9220 0.2548; 0.5017 0.7536 0.5031; 0.5017 0.9168 0.7488; 0.8405 0.2425 0.0030; 0.6652 0.1636 0.2531; 0.6698 0.0041 0.5047; 0.8289 0.2338 0.5021; 0.6732 0.1574 0.7517; 0.8305 0.7613 0.0044; 0.8290 0.9303 0.2513; 0.6614 0.4997 0.5056; 0.6684 0.6822 0.7602; 0.8380 0.9190 0.7573", "Gd": "0.1625 0.2472 0.4823; 0.1732 0.4183 0.7608; 0.0029 0.6697 0.2325; 0.8387 0.4087 0.7247; 0.6675 0.4999 0.9844; 0.8214 0.7533 0.5010", "Sc": "0.1660 0.7538 0.9790; 0.3261 0.9979 0.0112; 0.4964 0.2492 0.9961; 0.3386 0.9874 0.4843; 0.3324 0.1545 0.7456; 0.4972 0.4160 0.7315; 0.3337 0.6821 0.2445; 0.3386 0.5123 0.4774; 0.3425 0.6734 0.7414; 0.6688 0.9994 0.9931; 0.8308 0.4033 0.2614; 0.6545 0.6677 0.2402", "N": "0.0001 0.0000 0.1905; 0.1686 0.2424 0.2097; 0.9779 0.1549 0.4323; 0.1603 0.4345 0.4379; 0.9985 0.9954 0.6913; 0.1563 0.2338 0.6978; 0.0035 0.1639 0.9481; 0.1710 0.4145 0.9781; 0.0017 0.4789 0.1966; 0.1785 0.7740 0.1754; 0.0120 0.6693 0.4480; 0.1470 0.9156 0.4440; 0.0076 0.5247 0.6880; 0.1565 0.7563 0.7092; 0.9860 0.6575 0.9600; 0.1574 0.9264 0.9352; 0.3342 0.0017 0.2181; 0.5022 0.2481 0.1996; 0.3578 0.1605 0.4469; 0.5106 0.4046 0.4537; 0.3332 0.9835 0.6873; 0.5130 0.2377 0.6948; 0.3223 0.1658 0.9489; 0.4746 0.4144 0.9314; 0.3397 0.4952 0.2120; 0.4969 0.7683 0.1855; 0.3289 0.6940 0.4503; 0.5227 0.9106 0.4416; 0.3412 0.5109 0.6727; 0.5159 0.7602 0.6899; 0.3434 0.6594 0.9484; 0.4926 0.9159 0.9365; 0.6631 0.0060 0.1932; 0.8309 0.2343 0.1913; 0.6666 0.1639 0.4420; 0.8334 0.4143 0.4698; 0.6688 0.9951 0.6977; 0.8369 0.2169 0.6857; 0.6766 0.1713 0.9388; 0.8553 0.3999 0.9448; 0.6611 0.4902 0.2008; 0.8173 0.7702 0.1964; 0.6387 0.6517 0.4372; 0.8293 0.9358 0.4375; 0.6590 0.5212 0.7040; 0.8346 0.7567 0.7163; 0.6652 0.6917 0.9493; 0.8465 0.9189 0.9445"}}, "run_times": ["one phase's search with PET-MAD, and its r²SCAN+rVV10 relaxations in our DFT code, 6 runs (96 atoms): 131 to 514 s each on 8 vCPUs (AMD EPYC).", "one route's r²SCAN+rVV10 relaxations and elastic bands in our DFT code, with starts and steps from PET-MAD (96 atoms): 950 s on 8 vCPUs (AMD EPYC).", "r²SCAN+rVV10 single points in our DFT code, with a search for lower electronic states and Bader charges (96 atoms): 561 s on 16 vCPUs (AMD EPYC).", "the phases, bands and saddle relaxed again in r²SCAN, in our DFT code, with steps from PET-MAD (96 atoms): 552 s on 8 vCPUs (AMD EPYC).", "r²SCAN single points in our DFT code, with a search for lower electronic states (96 atoms): 252 s on 16 vCPUs (AMD EPYC).", "the phases, bands and saddle relaxed again in PBEsol, in our DFT code, with steps from PET-MAD (96 atoms): 834 s on 8 vCPUs (AMD EPYC).", "PBEsol single points in our DFT code, with a search for lower electronic states (96 atoms): 189 s on 16 vCPUs (Intel Xeon).", "the phases, bands and saddle relaxed again in LDA, in our DFT code, with steps from PET-MAD (96 atoms): 844 s on 8 vCPUs (AMD EPYC).", "LDA single points in our DFT code, with a search for lower electronic states (96 atoms): 125 s on 16 vCPUs (AMD EPYC).", "HSE06 single points in our DFT code, with a search for lower electronic states (96 atoms): 45 s on one H200."]}